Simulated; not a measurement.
{"formula": "AlTaO4", "space_group": "Pbcn", "property": "point defect", "of": {"defect": "Ta on Al's site"}, "method": {"name": "DD-RSH-CAM supercell at one k-point, with the atoms held where r²SCAN left them after a search in PBEsol, and corrected for its size", "program": "VASP 6.6.1, with our DFT code for the band gap and the permittivities, and pydefect 0.10.1 for the correction", "known_error": "This sort of defect wasn't checked systematically, but donors' levels deeper than 0.1 eV were 0.4 eV from measured ones on average, and anion vacancies' 0.2 eV."}, "notes": ["Charges from +2 to −2 were calculated, in a supercell of 96 atoms whose images lie 9.5 Å apart. There, at one mean-value k-point, away from Γ, VASP relaxed 17 defect structures with PBEsol, and then, with r²SCAN, the best at each charge that the defect held. A relaxation stops, often at its first step in the second functional, once it is predicted to gain under 4 meV more in the first or 8 meV in the second, and that gain is counted. One that runs out of steps may have up to 50 meV left. The size correction (after Kumagai and Oba) uses a static permittivity of 17 to 46 by axis.", "Where Ta has a partly filled d or f shell, its levels are less sure, since its structures and spins are r²SCAN's, and a hybrid too can misplace such a shell.", "Only the nearest neighbours are listed, so longer bonds may be left out.", "The remaining notes are on the crystal's structure and ground state.", "In a wide-gap oxide of Ti, V, Nb, Ta, Mo or W, the gap in r²SCAN is typically 0 to 15% below the measured edge of absorption, by our tests."], "caution": "Some of these results are doubtful; see the notes after them.", "values": {"host_band_gap_eV": 6.17, "stable_charges": [2, 0, -2], "further_charges_may_be_stable": true, "transition_levels": [{"charges": "+2/0", "above_valence_band_eV": 4.93, "below_conduction_band_eV": 1.24}, {"charges": "0/-2", "above_valence_band_eV": 5.37, "below_conduction_band_eV": 0.8}]}, "structure": {"cell": {"a": 4.473, "b": 11.286, "c": 4.759}, "sites": [["Al", "4c", 0, 0.0651, 0.25], ["Ta", "4c", 0, 0.3319, 0.25], ["O", "8d", 0.2261, 0.1873, 0.081], ["O", "8d", 0.2329, 0.0573, 0.5771]], "relaxed_in": "r²SCAN", "starting_structure": "a measured one from the Crystallography Open Database"}, "ground_state": {"method": "r²SCAN", "program": "our DFT code", "energy_above_hull_meV_per_atom": 0, "magnetic_order": "none"}, "notes_on_the_results": {"notes": ["VASP then ran DD-RSH-CAM on six of the defect's structures and on the perfect cell, with the atoms held. Those are the states that were stable in r²SCAN or might become so, and the hybrid hasn't tested any other charge. The valence-band top is the perfect cell's highest level, moved by r²SCAN's step from its k-point to the true top, and the gap of 6.2 eV is DD-RSH-CAM's by our DFT code. These values leave out spin–orbit coupling, which narrows the ground state's gap by 0.02 eV. DD-RSH-CAM's share of exact exchange falls from 100% at short range to 22% at long range, which is the inverse of the crystal's electronic permittivity, and is half way between at 0.3 Å. Where a band edge is made of d levels whose shell isn't full, DD-RSH-CAM's gap can be far too wide: by 1 to 3 eV in the monoxides from MnO to NiO (Liu et al., 2020, J. Phys.: Condens. Matter 32, 015502). In our tests it is 0.7 eV too wide in TiO₂, whose shell is empty, and in LiCoO₂, whose cobalt has no moment, it is 6.5 eV where HSE06 gives 4.2.", "As the Fermi level rises through the gap, the defect's charge goes from +2 to 0, then −2. (+2/0) lies 4.93 eV above the valence-band top and 1.24 eV below the conduction-band bottom. It takes more than one electron at once, but there the charge +1 lies 0.06 eV higher, so near that a negative U isn't shown. (0/−2) lies 5.37 eV above the valence-band top and 0.80 eV below the conduction-band bottom. It takes more than one electron at once, but there the charge −1 lies 0.06 eV higher, so near that a negative U isn't shown.", "Counting from the valence-band top, the study from r²SCAN's energies, in HSE06's gap of 5.0 eV, has (+2/+1) at 3.99 eV; (+1/0) unsettled at 4.44 eV; (0/−1) at 4.58 eV; (−1/−2) at 4.59 eV. That puts (+2/+1) 0.97 eV, (0/−1) 0.38 eV and (−1/−2) 0.37 eV below HSE06's conduction-band bottom. That study's energy at a charge of +1 isn't plain r²SCAN's, whose self-interaction tends to spread a carrier. The trapped electron's energy is taken from its orbital, as calculated in the same structure without that carrier.", "At a charge of +2, it has 6 O at 1.93 to 2.01 Å, where Al had 6 O at 1.88 to 1.92 Å. At a charge of 0, it has 6 O at 1.96 to 2.12 Å, where Al had 6 O at 1.88 to 1.92 Å. At a charge of −2, it has 6 O at 1.98 to 2.17 Å, where Al had 6 O at 1.88 to 1.92 Å, and lies 0.3 Å off the site.", "At a charge of −1, DD-RSH-CAM leaves a force of 1.1 eV/Å, net of any in the perfect cell, on an atom of a localised state that misses being stable by 0.06 eV, so that state might gain up to some tenths of an eV by relaxing. With self-interaction taken out, the study in r²SCAN traps an electron 0.97 eV from the conduction-band bottom, at a charge of +1. Methods can differ by half an eV or more on such a carrier, even on one structure.", "In the study in r²SCAN, the last electron at a charge of −2 is bound hardly more deeply, if at all, than one that traps itself in the perfect crystal, which gains 0.25 eV with its self-interaction avoided. So it may belong or pass to the host, and that charge may not be stable."]}, "run_times": {"this_property": ["Our DFT code, r²SCAN DFPT permittivity and Born charges with their ground state (24 atoms, 40 k-points, further k-points of its own for the field's response): 11 s on 16 vCPUs (AMD EPYC).", "Our DFT code, RPA@r²SCAN dielectric matrix at one q-point with its ground state (24 atoms, 4 k-points, 1,002 empty bands, 150 eV screening cutoff): 25 s on 16 vCPUs (AMD EPYC).", "Our DFT code, DD-RSH-CAM single point (24 atoms, 30 k-points): 66 s on 16 vCPUs (AMD EPYC).", "Our DFT code, DD-RSH-CAM's screened stand-in single point with band energies (24 atoms, 30 k-points, bands at 3 k-points): 82 s on 16 vCPUs (AMD EPYC).", "Our DFT code, r²SCAN single point (24 atoms, 40 k-points): 12 s on 4 vCPUs (Intel Xeon Platinum 8259CL).", "Our DFT code, HSE06 single point with band energies (24 atoms, 30 k-points, bands at 3 k-points): 61 s on 16 vCPUs (AMD EPYC).", "Our DFT code, r²SCAN single point with band energies (24 atoms, 108 k-points, bands at 4 k-points): 14 s on 4 vCPUs (AMD EPYC).", "Our DFT code, r²SCAN DFPT Γ-point phonons, permittivity and Born charges with their ground state (24 atoms, 40 k-points, further k-points of its own for the field's response): 39 s on 16 vCPUs (AMD EPYC).", "pydefect, finite-size charge corrections, 26 runs: 2 to 4 s each on 4 vCPUs, summing to 68 s.", "Its runs, timed or not, include those on the perfect crystal, and the semilocal search for the defect's structures."]}}